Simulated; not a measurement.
{"series": "added X (3.0 per nm², or 1/4 for each (1×1) cell of the unreconstructed face), on bare Ag(100)", "what_changes": "the halogen X", "about": "These values are gathered from the members' own records, and the series may have further members that aren't given here. A pair of members is compared in the methods that have both. The methods disagree on it if two put it in opposite orders, each by more than any stated margin, and it's otherwise too close to tell if one is within that margin. Signs are counted likewise. A percentage is null where the mean size is within the margin. Agreement between methods doesn't show that they're right.", "quantities": [{"quantity": "the mean energy of 1/2 X₂(g) → X(surface), in eV", "methods_and_checks": ["r²SCAN+rVV10, on the lowest structures that a search on learned potentials and DFT's relaxations found. A mean or a change counts from the starting surface. RPBE and rev-vdW-DF2 are single points on the r²SCAN+rVV10 structures and lattice, and of those only rev-vdW-DF2 has dispersion. The cell keeps the untreated lattice, so a modified layer can be strained. Energies have no zero-point, thermal or spin–orbit terms, and none is a barrier. Against measurements, r²SCAN+rVV10 overbound atoms on metals by a mean 12% of their bonds (28% for halogens), where RPBE erred by 5%, and its shifts of levels were off by 38%. Both missed our marks."], "members": [{"member": "F", "note": "The added atoms lie on the surface, and break none of its back bonds.", "r²SCAN+rVV10": -3.05, "RPBE": -2.38, "rev-vdW-DF2": -2.67}, {"member": "Cl", "note": "The added atoms lie on the surface, and break none of its back bonds.", "r²SCAN+rVV10": -2.18, "RPBE": -1.38, "rev-vdW-DF2": -1.8}, {"member": "Br", "note": "The added atoms lie on the surface, and break none of its back bonds.", "r²SCAN+rVV10": -2.11, "RPBE": -1.31, "rev-vdW-DF2": -1.75}, {"member": "I", "note": "The added atoms lie on the surface, and break none of its back bonds.", "r²SCAN+rVV10": -2.01, "RPBE": -1.17, "rev-vdW-DF2": -1.68}], "agreement": {"margin": 0.03, "all methods": {"on_each_member's_sign": {"agree": 4, "disagree": 0}, "on_each_pair's_order": {"agree": 6, "disagree": 0}}, "RPBE against r²SCAN+rVV10": {"on_each_member's_sign": {"agree": 4, "disagree": 0}, "on_each_pair's_order": {"agree": 6, "disagree": 0}, "mean_difference": 0.777, "mean_absolute_difference_as_percent_of_the_mean_size": 33.3, "mean_absolute_difference_in_changes_between_members_as_percent_of_their_mean_size": 16.0}, "rev-vdW-DF2 against r²SCAN+rVV10": {"on_each_member's_sign": {"agree": 4, "disagree": 0}, "on_each_pair's_order": {"agree": 6, "disagree": 0}, "mean_difference": 0.362, "mean_absolute_difference_as_percent_of_the_mean_size": 15.5, "mean_absolute_difference_in_changes_between_members_as_percent_of_their_mean_size": 5.3}}}, {"quantity": "the change of the work function, in eV", "methods_and_checks": ["r²SCAN+rVV10, on the lowest structures that a search on learned potentials and DFT's relaxations found. A mean or a change counts from the starting surface. RPBE and rev-vdW-DF2 are single points on the r²SCAN+rVV10 structures and lattice, and of those only rev-vdW-DF2 has dispersion. The cell keeps the untreated lattice, so a modified layer can be strained. Energies have no zero-point, thermal or spin–orbit terms, and none is a barrier. Against measurements, r²SCAN+rVV10 overbound atoms on metals by a mean 12% of their bonds (28% for halogens), where RPBE erred by 5%, and its shifts of levels were off by 38%. Both missed our marks."], "members": [{"member": "F", "r²SCAN+rVV10": 0.75, "RPBE": 0.76, "rev-vdW-DF2": 0.77}, {"member": "Cl", "r²SCAN+rVV10": 0.92, "RPBE": 0.93, "rev-vdW-DF2": 0.85}, {"member": "Br", "r²SCAN+rVV10": 0.75, "RPBE": 0.75, "rev-vdW-DF2": 0.64}, {"member": "I", "r²SCAN+rVV10": 0.45, "RPBE": 0.47, "rev-vdW-DF2": 0.33}], "agreement": {"margin": 0.03, "all methods": {"on_each_member's_sign": {"agree": 4, "disagree": 0}, "on_each_pair's_order": {"agree": 5, "disagree": 0, "too_close_to_tell": 1}}, "RPBE against r²SCAN+rVV10": {"on_each_member's_sign": {"agree": 4, "disagree": 0}, "on_each_pair's_order": {"agree": 5, "disagree": 0, "too_close_to_tell": 1}, "mean_difference": 0.01, "mean_absolute_difference_as_percent_of_the_mean_size": 1.4, "mean_absolute_difference_in_changes_between_members_as_percent_of_their_mean_size": 4.3}, "rev-vdW-DF2 against r²SCAN+rVV10": {"on_each_member's_sign": {"agree": 4, "disagree": 0}, "on_each_pair's_order": {"agree": 5, "disagree": 0, "too_close_to_tell": 1}, "mean_difference": -0.07, "mean_absolute_difference_as_percent_of_the_mean_size": 11.1, "mean_absolute_difference_in_changes_between_members_as_percent_of_their_mean_size": 32.6}}}, {"quantity": "the energy to take off Ag(g), in eV", "methods_and_checks": ["r²SCAN+rVV10. Each value is one local removal from the lowest structure that a search found, with ligands from within 5 Å. What stays behind was only relaxed, so a value is an upper bound, and can jump by several eV between members with the atom that was within reach and how well its hole heals. All the methods share those structures, so their agreement doesn't make such a jump a trend in etching. None has been checked against a measurement. RPBE and rev-vdW-DF2 are single points on the r²SCAN+rVV10 structures and lattice, and of those only rev-vdW-DF2 has dispersion. The cell keeps the untreated lattice, so a modified layer can be strained. Energies have no zero-point, thermal or spin–orbit terms, and none is a barrier."], "members": [{"member": "F", "note": "Bonds cut: 8 Ag–Ag and 2 Ag–F.", "r²SCAN+rVV10": 3.51, "RPBE": 2.17, "rev-vdW-DF2": 3.04}, {"member": "Cl", "note": "Bonds cut: 8 Ag–Ag and 2 Ag–Cl.", "r²SCAN+rVV10": 3.52, "RPBE": 2.07, "rev-vdW-DF2": 3.03}, {"member": "Br", "note": "Bonds cut: 8 Ag–Ag and 1 Ag–Br.", "r²SCAN+rVV10": 3.56, "RPBE": 2.14, "rev-vdW-DF2": 3.09}, {"member": "I", "note": "Bonds cut: 8 Ag–Ag and 1 Ag–I.", "r²SCAN+rVV10": 3.58, "RPBE": 2.19, "rev-vdW-DF2": 3.13}], "agreement": {"margin": 0.03, "all methods": {"on_each_member's_sign": {"agree": 4, "disagree": 0}, "on_each_pair's_order": {"agree": 2, "disagree": 0, "too_close_to_tell": 4}}, "RPBE against r²SCAN+rVV10": {"on_each_member's_sign": {"agree": 4, "disagree": 0}, "on_each_pair's_order": {"agree": 2, "disagree": 0, "too_close_to_tell": 4}, "mean_difference": -1.4, "mean_absolute_difference_as_percent_of_the_mean_size": 39.5, "mean_absolute_difference_in_changes_between_members_as_percent_of_their_mean_size": 144.0}, "rev-vdW-DF2 against r²SCAN+rVV10": {"on_each_member's_sign": {"agree": 4, "disagree": 0}, "on_each_pair's_order": {"agree": 4, "disagree": 0, "too_close_to_tell": 2}, "mean_difference": -0.47, "mean_absolute_difference_as_percent_of_the_mean_size": 13.3, "mean_absolute_difference_in_changes_between_members_as_percent_of_their_mean_size": 48.0}}}, {"quantity": "the energy to take off AgX(g), in eV", "methods_and_checks": ["r²SCAN+rVV10. Each value is one local removal from the lowest structure that a search found, with ligands from within 5 Å. What stays behind was only relaxed, so a value is an upper bound, and can jump by several eV between members with the atom that was within reach and how well its hole heals. All the methods share those structures, so their agreement doesn't make such a jump a trend in etching. None has been checked against a measurement. RPBE and rev-vdW-DF2 are single points on the r²SCAN+rVV10 structures and lattice, and of those only rev-vdW-DF2 has dispersion. The cell keeps the untreated lattice, so a modified layer can be strained. Energies have no zero-point, thermal or spin–orbit terms, and none is a barrier."], "members": [{"member": "Cl", "note": "Bonds cut: 8 Ag–Ag and 4 Ag–Cl. It had 1 of its 1 ligand already.", "r²SCAN+rVV10": 3.76, "RPBE": 1.8, "rev-vdW-DF2": 3.12}, {"member": "Br", "note": "Bonds cut: 8 Ag–Ag and 3 Ag–Br. It had 1 of its 1 ligand already.", "r²SCAN+rVV10": 3.9, "RPBE": 1.99, "rev-vdW-DF2": 3.29}, {"member": "I", "note": "Bonds cut: 8 Ag–Ag and 3 Ag–I. It had 1 of its 1 ligand already.", "r²SCAN+rVV10": 3.98, "RPBE": 2.0, "rev-vdW-DF2": 3.38}], "agreement": {"margin": 0.03, "all methods": {"on_each_member's_sign": {"agree": 3, "disagree": 0}, "on_each_pair's_order": {"agree": 2, "disagree": 0, "too_close_to_tell": 1}}, "RPBE against r²SCAN+rVV10": {"on_each_member's_sign": {"agree": 3, "disagree": 0}, "on_each_pair's_order": {"agree": 2, "disagree": 0, "too_close_to_tell": 1}, "mean_difference": -1.95, "mean_absolute_difference_as_percent_of_the_mean_size": 50.3, "mean_absolute_difference_in_changes_between_members_as_percent_of_their_mean_size": 31.8}, "rev-vdW-DF2 against r²SCAN+rVV10": {"on_each_member's_sign": {"agree": 3, "disagree": 0}, "on_each_pair's_order": {"agree": 3, "disagree": 0}, "mean_difference": -0.617, "mean_absolute_difference_as_percent_of_the_mean_size": 15.9, "mean_absolute_difference_in_changes_between_members_as_percent_of_their_mean_size": 18.2}}}]}